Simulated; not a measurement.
{"formula": "TiNi3", "space_group": "P6_3/mmc", "property": "the elastic constants, and the bulk, shear and Young's moduli", "method": {"name": "small strains, starting from the crystal as relaxed in vdW-DF-cx", "program": "VASP 6.6.1", "run_in": "vdW-DF-cx", "as_run": ["VASP strained the relaxed crystal, in vdW-DF-cx."], "in_general": "The cell is strained slightly along each independent direction, its atoms are relaxed, and the elastic constants are read from the stresses, in the ground state's own method and magnetic order. The moduli are Hill's means for a dense polycrystal at 0 K. They say how a perfect crystal gives at first, and nothing of when it yields or breaks. Our DFT code, VASP or ABINIT gives the forces and stresses, and our own scripts fit the constants to them. Outside our DFT code they also relax the atoms, and they correct VASP's stress for its cutoff."}, "notes": ["VASP strained the relaxed crystal, in vdW-DF-cx."], "values": {"bulk_modulus_in_GPa": 213, "shear_modulus_in_GPa": 108, "Young's_modulus_in_GPa": 276}, "structure": {"cell": {"a": 5.042, "c": 8.232}, "sites": [["Ti", "2a", 0, 0, 0], ["Ti", "2c", "1/3", "2/3", 0.25], ["Ni", "6g", 0.5, 0, 0], ["Ni", "6h", 0.8283, 0.6566, 0.25]], "relaxed_in": "vdW-DF-cx", "starting_structure": "a measured one from the Crystallography Open Database"}, "notes_on_the_results": {"notes": ["Elastic constants in GPa (atoms relaxed under strains of about 2%, x along a and y in the plane of a and b): C₁₁ = 369, C₁₂ = 146, C₁₃ = 123, C₃₃ = 397, C₄₄ = 92.2.", "A polycrystal, by Hill's mean: bulk modulus 213 GPa, shear modulus 108 GPa, Young's modulus 276 GPa, Poisson's ratio 0.28."]}, "run_times": {"this_calculation": ["The learned potential PET-OMat, finite-difference Hessian to precondition DFT's relaxation, 4 runs (16 atoms): 11 to 13 s each on 4 vCPUs (Intel Xeon), summing to 47 s.", "VASP, vdW-DF-cx relaxation in a fixed cell for the elastic constants, 4 runs (16 atoms, 1,008 k-points): from 15 min (2 steps) to 1.7 h (4 steps) on 32 vCPUs, summing to 3.5 h.", "Together these used 114 vCPU-hours."]}}